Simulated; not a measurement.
{"material": "amorphous Be₂Tm₂O₅ on GaN", "family": "amorphous insulators on GaN and silicon carbide", "design": {"channel": "GaN", "host": "Tm", "guest": "Be", "share": 0.5, "nitrogen": 0}, "what": "band alignment of amorphous Be₂Tm₂O₅ on GaN(0001)", "method": "The line-up is the mean of 10 stacks in r²SCAN, and the insulator's edges are the median of 6 vibrating cells in dielectric-dependent PBE0. All were quenched with the learned potential PET-MAD. The channel's edges are HSE06's, with spin–orbit coupling. The code is our DFT code, but for the channel's lattice and spin–orbit shift and the permittivity, which are VASP's. The interfaces are abrupt, with no interlayer. A stack has a gap if r²SCAN gives it over 0.3 eV at its one k-point. The others are averaged in, and the barriers are unsound if they are the majority. The optical permittivity is from r²SCAN in VASP.", "check_against_measurements": {"summary": "Barriers for holes were compared with 18 photoemission values from three groups, mostly of simple oxides on GaN. A change of insulator within one group's values was 0.63 eV off, against 1.03 eV for predicting no change, but among the metal oxides alone it was hardly better than predicting no change. Barriers for electrons failed the same check (1.6 eV off, no better than no change), and oxynitrides, the interface's own dipole and the other properties are unchecked.", "properties": {"barrier for holes": {"bar": "missed, with an error in a change of 0.63 eV, where 0.5 was allowed and predicting no change gives 1.03", "least_change_taken_as_resolved": "0.65 eV"}}, "failed": {"barrier for electrons": "an error in a change of 1.63 eV, against a bar of 0.50 and 1.60 for predicting no change"}}, "known_limit": "Against 12 measured cases on GaN and SiC, ten of this method's conduction edges were within about 0.8 eV, as often high as low. MgO's was about 3 eV too low, and that of an oxide of Al and Ti 1.5 eV too high. So a change in the barrier for electrons between insulators was no better than predicting none. Where our DFT code holds a lanthanide's 4f shell in the core, it uses pslibrary's PAW files with an added f projector. That projector was set by agreement with VASP, so a repeat in VASP isn't wholly independent.", "caveats": ["The learned potential treated Tm as Lu. DFT has Tm with its 4f shell in the core, so the edges leave out any 4f levels.", "By our own rule, a cell is partly crystallised if its cations' strongest Bragg peak is over half a perfect crystal's. Glassy ones have 0.15 to 0.4 of it, and some lie between.", "The hybrid's gaps of these glasses can miss those of real films by about 2 eV either way. Silica's is 9.9 eV against a measured 8.9 (Afanas'ev and Stesmans, 2000), and MgO's barriers on GaN are 2.3 eV for holes and 0.1 for electrons, against a measured 1.2 and 2.8 (Supardan and colleagues, 2019)."], "percent_of_stacks_with_a_gap": 100.0, "channel_gap_ev": 3.154, "values": {"electron_barrier_ev": 2.053, "hole_barrier_ev": 1.208, "insulator_gap_ev": 6.415, "density_g_cm3": 7.142, "optical_permittivity": 3.441}, "standard_errors_of_sampling": {"electron_barrier_ev": 0.13, "hole_barrier_ev": 0.086, "insulator_gap_ev": 0.127, "density_g_cm3": 0.091, "optical_permittivity": 0.033}, "partly_crystallised_but_counted_with_the_rest": {"stacks": "0 of 10", "cells_of_the_glass": "0 of 6"}, "definitions": "The barrier for holes is the channel's valence edge less the insulator's, and that for electrons is the insulator's conduction edge less the channel's. By our own rule, the glass's valence edge passes over one filled level for every 20 anions, which in oxides usually puts it 0.2 to 0.7 eV under the highest, and with nitrogen can put it further. Its conduction edge passes over up to as many empty levels that are spread over fewer than ten atoms.", "run_times": ["r²SCAN and HSE06 on the channel's crystal in our DFT code (4 atoms): 11 s on 16 vCPUs (Intel Xeon).", "melt, quench and vibrations of the glass with PET-MAD, 6 runs (117 atoms): 2,082 to 2,470 s each on 4 vCPUs (AMD EPYC).", "r²SCAN relaxation of the glass in our DFT code, 6 runs (117 atoms): 96 to 357 s each on 16 vCPUs (AMD EPYC, Intel Xeon).", "levels of the glass in our DFT code, once with HSE06 and twice with dielectric-dependent PBE0, 6 runs (117 atoms): 217 to 625 s each on 16 vCPUs (AMD EPYC, Intel Xeon).", "melt and quench of the insulator on the channel with PET-MAD, 10 runs (303 atoms): 866 to 1,833 s each on 16 vCPUs (AMD EPYC, Intel Xeon).", "r²SCAN relaxation of the stack in our DFT code, 10 runs (393 atoms): 395 to 1,281 s each on 16 vCPUs (AMD EPYC, Intel Xeon)."]}